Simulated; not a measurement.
{"formula": "YNi2Al", "space_group": "R-3m", "property": "orbital make-up of the electronic states", "method": {"name": "r²SCAN, with Löwdin's projections of the states", "program": "our DFT code", "known_error": "In our tests on 61 crystals, our DFT code and VASP agreed within 0.05 eV on a centre and 1 point on a share nine times in ten, but another choice of orbitals often changes a share by 10 to 60% of itself, and typically moves a centre by 0.1 eV, or by 0.3 for an early metal's d and 0.7 for a metal's p."}, "notes": ["Our DFT code projects the states on free atoms' orbitals, made orthogonal by Löwdin's method, and our own script averages over energy, so counts and shares are approximate.", "A shell's centre is the mean energy of the middle 80% of its filled states, over all its element's atoms, and its marks are the means around their 10% and 90% points. Its count includes its share of the bonds, so a formally empty shell has one too.", "Energies are from the Fermi level, and states are counted down to −12 eV, or −17 for Y 4d and Al 3p. A shell may have gaps between its marks, so its centre is a mean and needn't be a level. Weight in a distant band can pull a mark far out, and the centre too.", "Densities of states are of both spins, and are converged to about 5%, except beside narrow peaks and in dips. Those at the Fermi level are averaged over about 0.1 eV, so beside a steep edge they take in its tail.", "The rest of the states lies in shells that aren't named, such as most elements' outer s, or in no orbital, as between the atoms. Most metals' empty p shells aren't projected on, so their neighbours' counts and shares take in part of that weight.", "The d shell of Y is wide enough to take in part of the neighbours' states, so its weight in the filled states and at the Fermi level can be too high."], "caution": "The crystal's structure or ground state is in some doubt; see the notes after the results.", "values": {"filled_shells": {"Y 4d": {"electrons_per_atom": 2.1, "centre_eV": -2.4, "lower_mark_eV": -5.4, "upper_mark_eV": -0.4}, "Ni 3d": {"electrons_per_atom": 8.9, "centre_eV": -1.92, "lower_mark_eV": -3.2, "upper_mark_eV": -0.9}, "Al 3p": {"electrons_per_atom": 2.5, "centre_eV": -2.98, "lower_mark_eV": -5.2, "upper_mark_eV": -0.6}}, "states_at_the_fermi_level_per_eV_per_atom": 0.61, "mean_states_per_eV_per_atom_in_ranges_from_the_fermi_level": {"−1.5 to 0 eV": 1.34, "−0.3 to 0 eV": 0.57, "0 to 0.3 eV": 0.58, "0 to 1.5 eV": 0.61}, "shares_at_the_fermi_level_percent": {"Ni 3d": 36, "Y 4d": 26, "Al 3p": 22, "the rest": 17}, "states_at_the_fermi_level_per_eV_per_atom_of_its_element": {"Y 4d": 0.62, "Ni 3d": 0.43, "Al 3p": 0.54}}, "structure": {"cell": {"a": 4.12, "c": 13.633}, "sites": [["Y", "3a", 0, 0, 0], ["Ni", "6c", 0, 0, 0.2002], ["Al", "3b", 0, 0, 0.5]], "relaxed_in": "r²SCAN", "starting_structure": "a calculated one from the Alexandria database"}, "ground_state": {"method": "r²SCAN", "program": "our DFT code", "energy_above_hull_meV_per_atom": 22, "magnetic_order": "none"}, "notes_on_the_results": {"notes": ["Within 1.5 eV of the Fermi level the density of states, per eV and atom and averaged over about 0.1 eV, is highest (3.38) at −1.15 eV. It stays above half of that from −1.68 to −0.98 eV, which reaches beyond those 1.5 eV. Within 1.5 eV of the Fermi level it is lowest (0.51) at the upper end of that range.", "The remaining notes are on the crystal's structure and ground state.", "Another structure of this formula, one built by analogy with a form of YPd₂Al, in space group P6_3/mmc, lies 16 meV per atom below the crystal."]}, "run_times": {"this_property": ["Our DFT code, r²SCAN single point with density of states (4 atoms, 10×10×10 k-mesh, 19×19×19 k-mesh for the density of states): 27 s on 4 vCPUs (AMD EPYC)."]}}